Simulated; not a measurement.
{"formula": "RbAu3Tl4", "space_group": "P4/mmm", "property": "plasma frequency and Fermi velocity", "method": {"name": "r²SCAN", "program": "The DFT code and BoltzTraP2 26.3.1", "known_error": "In our tests on 28 metals, its plasma frequencies missed the measured ones by 13% in the median and were mostly too high, most of all in the magnets Fe and FeSn, at 1.7 and 2.6 times the measured."}, "notes": ["BoltzTraP2 interpolated the bands from 581 irreducible k-points. The sums over the Fermi surface are at 300 K, without spin–orbit coupling. The plasma frequency is Drude's, unscreened. All electrons are taken to have one mean free path λ, which isn't calculated. Correlations that make electrons heavier are left out."], "values": {"plasma_frequency_eV": 4.84, "rms_fermi_velocity_1e5_m_per_s": 7.98, "resistivity_times_mean_free_path_1e-16_ohm_m2": 17.7, "lowest_plasma_frequency_eV": 3.66, "highest_plasma_frequency_eV": 5.33, "resistivity_times_mean_free_path_along_best_axis_1e-16_ohm_m2": 14.8, "resistivity_times_mean_free_path_along_worst_axis_1e-16_ohm_m2": 28.8}, "structure": {"cell": {"a": 4.961, "c": 9.263}, "sites": [["Rb", "1a", 0, 0, 0], ["Au", "1b", 0, 0, 0.5], ["Au", "2h", 0.5, 0.5, 0.1485], ["Tl", "4i", 0, 0.5, 0.3201]], "relaxed_in": "r²SCAN", "starting_structure": "a calculated one from the Alexandria database"}, "ground_state": {"method": "r²SCAN", "program": "dft", "energy_above_hull_meV_per_atom": 15, "magnetic_order": "none"}, "notes_on_the_results": {"notes": ["The plasma frequency is 5.33 eV in the ab plane and 3.66 along c, with a root mean square of 4.84. On their own k-mesh, these sums have 0.40 states per eV and atom at the Fermi level.", "The resistivity times λ is 14.8 × 10⁻¹⁶ Ω m² in the ab plane and 28.8 along c, with a harmonic mean of 17.7."]}, "run_times": {"this_property": ["r²SCAN single point with band energies, 2 runs (8 atoms, 192 k-points): 16 s (bands at 50 k-points) and 22 s (bands at 105 k-points) on 4 vCPUs (Intel Xeon).", "r²SCAN single point with band energies, 5 runs (8 atoms, 192 k-points): from 10 s (bands at 224 k-points) to 27 s (bands at 581 k-points) on 16 vCPUs (Intel Xeon), summing to 99 s.", "BoltzTraP2, band interpolation and Boltzmann transport, 4 runs (8 atoms, 5 bands): from 5 s (50 irreducible k-points) to 8 s (224 irreducible k-points) on 4 vCPUs (AMD EPYC), summing to 26 s.", "Together these used 31 vCPU-minutes."]}}